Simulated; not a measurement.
{"formula": "Sr2Ir2Al", "space_group": "Immm", "property": "orbital make-up of the electronic states", "method": {"name": "r²SCAN, with Löwdin's projections of the states", "program": "our DFT code", "known_error": "In our tests on 61 crystals, our DFT code and VASP agreed within 0.05 eV on a centre and 1 point on a share nine times in ten, but another choice of orbitals often changes a share by 10 to 60% of itself, and typically moves a centre by 0.1 eV, or by 0.3 for an early metal's d and 0.7 for a metal's p."}, "notes": ["Our DFT code projects the states on free atoms' orbitals, made orthogonal by Löwdin's method, and our own script averages over energy, so counts and shares are approximate.", "A shell's centre is the mean energy of the middle 80% of its filled states, over all its element's atoms, and its marks are the means around their 10% and 90% points. Its count includes its share of the bonds, so a formally empty shell has one too.", "Energies are from the Fermi level, and states are counted down to −12 eV, or −17 for Al 3p. A shell may have gaps between its marks, so its centre is a mean and needn't be a level. Weight in a distant band can pull a mark far out, and the centre too.", "Densities of states are of both spins, and are converged to about 5%, except beside narrow peaks and in dips. Those at the Fermi level are averaged over about 0.1 eV, so beside a steep edge they take in its tail.", "The rest of the states lies in shells that aren't named, such as most elements' outer s, or in no orbital, as between the atoms. Most metals' empty p shells aren't projected on, so their neighbours' counts and shares take in part of that weight.", "The empty d shell of Sr is projected on for the shares, and not for the counts.", "The d shell of Sr is wide enough to take in part of the neighbours' states, so its weight at the Fermi level can be too high.", "These states are calculated without spin–orbit coupling, which would split Ir 5d."], "values": {"filled_shells": {"Ir 5d": {"electrons_per_atom": 8.4, "centre_eV": -2.25, "lower_mark_eV": -3.6, "upper_mark_eV": -0.9}, "Al 3p": {"electrons_per_atom": 2.3, "centre_eV": -2.94, "lower_mark_eV": -4.8, "upper_mark_eV": -0.9}}, "states_at_the_fermi_level_per_eV_per_atom": 0.37, "mean_states_per_eV_per_atom_in_ranges_from_the_fermi_level": {"−1.5 to 0 eV": 0.63, "−0.3 to 0 eV": 0.52, "0 to 0.3 eV": 0.42, "0 to 1.5 eV": 0.54}, "shares_at_the_fermi_level_percent": {"Ir 5d": 43, "Sr 4d": 23, "Al 3p": 13, "the rest": 20}, "states_at_the_fermi_level_per_eV_per_atom_of_its_element": {"Sr 4d": 0.22, "Ir 5d": 0.4, "Al 3p": 0.25}}, "structure": {"cell": {"a": 4.058, "b": 5.759, "c": 9.727}, "sites": [["Sr", "4i", 0, 0, 0.2985], ["Ir", "4g", 0, 0.2703, 0], ["Al", "2b", 0, 0.5, 0.5]], "relaxed_in": "r²SCAN", "starting_structure": "a calculated one from the Alexandria database"}, "ground_state": {"method": "r²SCAN", "program": "our DFT code", "energy_above_hull_meV_per_atom": 57, "magnetic_order": "none"}, "notes_on_the_results": {"notes": ["Within 1.5 eV of the Fermi level the density of states, per eV and atom and averaged over about 0.1 eV, is highest (1.04) at the lower end of that range. Within 1.5 eV of the Fermi level it is lowest (0.37) at the Fermi level.", "The remaining notes are on the crystal's structure and ground state.", "Spin–orbit coupling takes the ground state's density of states at the Fermi level from 0.37 to 0.47 per eV per atom."]}, "run_times": {"this_property": ["Our DFT code, r²SCAN single point with density of states, 2 runs (5 atoms, 10×10×10 k-mesh, 18×18×18 k-mesh for the density of states): 22 to 33 s each on 16 vCPUs (Intel Xeon).", "Of these, the runs added for the analysis of the shells (methods run: r²SCAN) used 5.9 vCPU-minutes.", "Of these, the runs added for the analysis of the Fermi level (methods run: r²SCAN) used 8.8 vCPU-minutes.", "A calculation may also rest on runs that weren't added for it."]}}